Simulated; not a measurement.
{"formula": "CaLaGa3S7", "space_group": "P2_1", "property": "point defect", "of": {"defect": "S vacancy", "site": ["S", "2a", 0.1927, 0.0032, 0.1079]}, "method": {"name": "HSE06 supercell at one k-point, with the atoms held where r²SCAN left them after a search in PBEsol, and corrected for its size", "program": "VASP 6.6.1, with our DFT code for the band gap and the permittivities, and pydefect 0.10.1 for the correction", "known_error": "Seven anion vacancies' levels were 0.5 eV from measured ones on average."}, "notes": ["Only the nearest neighbours are listed, so longer bonds may be left out.", "The remaining notes are on the crystal's structure and ground state.", "The gap in r²SCAN is typically 20 to 30% too narrow, by our tests."], "caution": "Some of these results are doubtful; see the notes after them.", "structure": {"cell": {"a": 6.238, "b": 9.572, "c": 9.63, "beta": 88.98}, "sites": [["Ca", "2a", 0.0386, 0, 0.4218], ["La", "2a", -0.0022, 0.2984, 0.1021], ["Ga", "2a", 0.4534, 0.4969, 0.8986], ["Ga", "2a", 0.4632, 0.7924, 0.5996], ["Ga", "2a", 0.5077, 0.1473, 0.7578], ["S", "2a", 0.184, 0.292, 0.3908], ["S", "2a", 0.1927, 0.0032, 0.1079], ["S", "2a", 0.276, 0.9823, 0.683], ["S", "2a", 0.2497, 0.5739, 0.0856], ["S", "2a", 0.2729, 0.2959, 0.8565], ["S", "2a", 0.2773, 0.7439, 0.4042], ["S", "2a", 0.2954, 0.623, 0.7284]], "relaxed_in": "r²SCAN", "starting_structure": "a calculated one from the Materials Project"}, "values": {"host_band_gap_eV": 3.33, "stable_charges": [2, 0], "further_charges_may_be_stable": true, "transition_levels": [{"charges": "+2/0", "above_valence_band_eV": 1.48, "below_conduction_band_eV": 1.85}]}, "ground_state": {"method": "r²SCAN", "program": "our DFT code", "energy_above_hull_meV_per_atom": 13, "magnetic_order": "none"}, "notes_on_the_results": {"notes": ["Charges from +2 to 0 were calculated, in a supercell of 48 atoms whose images lie 11.4 Å apart. There, at one mean-value k-point, away from Γ, VASP relaxed eight defect structures with PBEsol, and then, with r²SCAN, the best at each charge that the defect held. A relaxation stops, often at its first step in the second functional, once it is predicted to gain under 4 meV more in the first or 8 meV in the second, and that gain is counted. One that runs out of steps may have up to 50 meV left. The size correction (after Kumagai and Oba) uses a static permittivity of 10.6 to 15.1 by axis. Of three sites it is on the one that is lowest at a charge of +2, by 0.41 and 0.66 eV in PBEsol. Its other charges were started only there, and on another site its levels may differ. Of the seven sites that S has, only three were calculated.", "VASP then ran HSE06 on three of the defect's structures and on the perfect cell, with the atoms held. Those are the states that were stable in r²SCAN or might become so, and the hybrid hasn't tested any other charge. The valence-band top is the perfect cell's highest level, moved by r²SCAN's step from its k-point to the true top, and the gap of 3.3 eV is HSE06's by our DFT code.", "As the Fermi level rises through the gap, the defect's charge seems to go from +2 to 0. (+2/0) lies 1.48 eV above the valence-band top and 1.85 eV below the conduction-band bottom. It takes more than one electron at once (negative U), and there the charge +1 lies 0.12 eV higher. No negative state was found to be stable in the gap.", "Counting from the valence-band top, the study from r²SCAN's energies, in the same gap, has (+2/0) at 1.40 eV.", "At a charge of +2, one S atom nearby moves 1.8 Å, to lie between two empty sites, and then has 2 Ga at 2.24 to 2.38 Å, while one other S atom moves 1.2 Å towards the site. At a charge of 0, its nearest Ga (at first 2.21 Å away) moves about 0.35 Å inwards.", "Much of the conduction-band bottom lies on La, whose 4f levels r²SCAN misplaces, so the defect's levels are less sure than usual. No run was made at a negative charge, since the search stops where PBEsol shows no level of the defect's own for more electrons, so such a state isn't ruled out.", "The study in r²SCAN has these doubts, which the hybrid hasn't tested. A separate search, for the crystal's doping limits, found this defect lower, with a formation energy at the valence-band top of 4.22 eV at a charge of −1 and 7.01 eV at −2, though perhaps on another site. So a stable charge or a level may be missing or wrong here.", "HSE06 often makes so wide a gap too narrow, by a few tenths of an eV or, in the widest, by over 2 eV, so levels may lie further from one edge or both than is given, and one just inside the true gap may be missed."]}, "run_times": {"this_property": ["Our DFT code, r²SCAN single point (24 atoms, 16 k-points): 17 s on 4 vCPUs (AMD EPYC).", "Our DFT code, HSE06 single point (24 atoms, 16 k-points): 99 s on 32 vCPUs (AMD EPYC).", "Our DFT code, r²SCAN single point with band energies (24 atoms, 45 k-points, bands at 4 k-points): 13 s on 16 vCPUs (AMD EPYC).", "Our DFT code, r²SCAN DFPT Γ-point phonons, permittivity and Born charges with their ground state (24 atoms, 24 k-points, further k-points of its own for the field's response): 3.7 min on 16 vCPUs (AMD EPYC).", "pydefect, finite-size charge corrections, 10 runs: 2 s each on 4 vCPUs, summing to 20 s.", "Its runs, timed or not, include those on the perfect crystal, and the semilocal search for the defect's structures."]}}